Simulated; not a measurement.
{"formula": "RbKPuF6", "space_group": "P-31c", "property": "magnetic ground state among collinear orders", "method": {"name": "r²SCAN", "program": "dft", "known_error": "On compounds of Ce, Yb and the actinides in our tests, it told rightly whether a magnet has a net moment or is an antiferromagnet in 29 of 41, and gave moments to 30 of 43 that have no magnetic order."}, "notes": ["The moments are spins alone, and a site's is that within a sphere whose radius is about 0.4 of its atom's shortest bond.", "The values with spin–orbit coupling rest on a further run, with no atom moved and the spins started along c. All the others leave it out. A small change in an actinide's spin doesn't show that the coupling matters little.", "A partly filled 5f shell has several states in r²SCAN, and a calculation can end in one that is up to 0.1 eV per atom above the lowest, with another gap and another ranking of the magnetic orders.", "The moments on plutonium are the spins alone, without the orbital moment, which opposes the spin and is usually as large or larger. The real moments on plutonium, and their order, may be quite different, or they may vanish.", "r²SCAN puts the filled 5f levels of plutonium too high and the empty ones too low, so the real gap may be much wider than r²SCAN's, as it was by 1.5 to 2 eV in our tests of three dioxides.", "With spin–orbit coupling a gap in r²SCAN is usually too narrow, so it needn't be nearer the real one than the gap without."], "caution": "Some of these results are doubtful; see the notes after them.", "values": {"magnetic_order": "ferromagnetic", "kind_of_order_is_decided_in_this_method": false, "net_moment_μB_per_formula_unit": 4.0, "magnetisation_T": 0.24, "site_moments_μB": {"Pu": 3.51}, "with_spin_orbit": {"sizes_of_spin_moments_μB": {"Pu": 3.36}, "net_spin_moment_μB_per_formula_unit": 3.86}, "without_it_on_the_same_k_points": {"sizes_of_spin_moments_μB": {"Pu": 3.51}, "net_spin_moment_μB_per_formula_unit": 4.0}, "list_of_orders_from_another_structure_or_filling": [{"order": "spins opposed in 1/3 of the Pu–Pu pairs at 6.37 Å and 2/3 at 6.64 Å", "energy_meV_per_magnetic_atom": -113}, {"order": "spins opposed in half of the Pu–Pu pairs at 6.37 Å and 2/3 at 6.64 Å", "energy_meV_per_magnetic_atom": -113}, {"order": "spins opposed in 2/3 of the Pu–Pu pairs at 6.37 Å and 2/3 at 6.64 Å", "energy_meV_per_magnetic_atom": 0.0}, {"order": "parallel spins", "energy_meV_per_magnetic_atom": 0}, {"order": "spins opposed in all of the Pu–Pu pairs at 6.37 Å and none at 6.64 Å", "energy_meV_per_magnetic_atom": 0.0}]}, "structure": {"cell": {"a": 6.643, "c": 10.243}, "sites": [["Rb", "2b", 0, 0, 0], ["K", "2c", "1/3", "2/3", 0.25], ["Pu", "2d", "2/3", "1/3", 0.25], ["F", "12i", 0.0543, 0.393, 0.6386]], "relaxed_in": "r²SCAN", "starting_structure": "a calculated one from the Alexandria database"}, "ground_state": {"method": "r²SCAN", "program": "dft", "energy_above_hull_meV_per_atom": 80}, "notes_on_the_results": {"notes": ["By their coarse meshes of k-points, the list's energies can be several meV off.", "The magnetic order is undecided, since the lowest states are too close to rank with confidence. One of them has opposed spins and no net moment, and the values are for another.", "This is the lowest state found from six collinear starts. The list's distances and energies, per Pu, are from rougher runs with fewer k-points, on the structure to which parallel spins first relaxed. With the two compared states relaxed and with the full k-points, the best other state (spins opposed in all of the pairs at 6.37 Å and none at 6.64 Å) lies within 0.1 meV per Pu of it. The list leaves out further states, from 0.0 up.", "Parallel spins gain 129 meV per Pu by a distortion that changes the crystal's symmetry, to which an opposed order led, and the comparison allows for that. Much of that gain may come from another filling of the f orbitals, and not from the atoms' moves.", "A distortion to a lower symmetry strains the crystal by up to 1.2% and shifts atoms by up to 0.04 Å, which is averaged out in the structure that is given.", "The list is from before parallel spins gained 129 meV per Pu, so its differences hold much of that gain, and aren't couplings of the spins."]}}